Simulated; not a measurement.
{"formula": "Hg2IrBr8", "space_group": "C2/m", "property": "band gap", "method": {"name": "HSE06, without phonons or spin–orbit coupling", "program": "The DFT code (and the DFT code for the ground state's spin–orbit coupling)", "known_error": "In our one test on a magnet of a 4d or 5d metal HSE06's gap was about 2 eV wider than the measured one, and in 44 magnetic insulators of 3d metals it missed by 0.7 eV on average."}, "notes": ["Whether the gap is direct is judged in the zone of the magnetic cell, which is twice as large as the crystal's primitive cell and folds its bands.", "Spin–orbit coupling, which is left out, may change this gap.", "An atomic sphere holds only a third to three quarters of a 4d or 5d ion's spin.", "The remaining notes are on the crystal's structure and ground state.", "The magnetic orders were compared without spin–orbit coupling, which is strong on Ir, and can change which is lowest.", "r²SCAN+rVV10 can choose the wrong magnetic order, or give one to a crystal that really has none."], "structure": {"cell": {"a": 11.957, "b": 7.998, "c": 6.768, "beta": 89.41}, "sites": [["Hg", "4h", 0, 0.2696, 0.5], ["Ir", "2a", 0, 0, 0], ["Br", "4i", 0.1239, 0, 0.2936], ["Br", "4i", 0.3551, 0, 0.6499], ["Br", "8j", 0.1183, 0.2181, 0.8487]], "relaxed_in": "r²SCAN+rVV10", "starting_structure": "a calculated one from the Alexandria database"}, "values": {"band_gap_eV": 0.86, "gap_type": "indirect", "least_direct_gap_eV": 0.93, "band_gap_with_spin_orbit_eV": null, "sizes_of_the_largest_moments_within_atomic_spheres_μB": {"Ir": 0.54}}, "ground_state": {"method": "r²SCAN+rVV10", "program": "The DFT code, and the DFT code for spin–orbit coupling, in r²SCAN's locally collinear form", "energy_above_hull_meV_per_atom": 24, "band_gap_eV": 0.25, "band_gap_with_spin_orbit_eV": 0.26, "magnetic_order": "antiferromagnetic"}, "notes_on_the_results": {"notes": ["HSE06 with spin–orbit coupling isn't set up here for magnets. The change that the coupling makes in r²SCAN+rVV10 would leave a gap of 0.87 eV, but what it does to this partly filled shell there needn't hold in HSE06.", "The remaining notes are on the crystal's structure and ground state.", "The two runs' gaps are 0.26 eV with the coupling and 0.26 eV without it. The gap with the coupling is given as it stands, so its difference from the ground state's own gap includes the change of PAW data. The spins' common axis was held where it started, and another may be lower in energy.", "With spin–orbit coupling, Ir's spin density can point many ways within each atom, and r²SCAN has no unique form for that. The run with it takes the locally collinear form, which follows the spin's direction at each point. The gap and Ir's spin can depend strongly on that choice, and on the code. The projected form, which is the DFT code's default and takes only the spin along one axis, tends to give narrower gaps, and the multicollinear form wider ones. None is known to be the most accurate."]}, "run_times": {"this_property": ["HSE06 single point with band energies, 3 runs (22 atoms, 12 k-points, spin-polarised): from 78 s to 1.8 min (both of those: bands at 10 k-points) on 32 vCPUs (Intel Xeon), summing to 4.5 min.", "PBEsol+U single point, 6 runs (22 atoms, 4 k-points, spin-polarised): 12 to 19 s each on 4 vCPUs (Intel Xeon), summing to 97 s.", "PBEsol+U search for the lowest filling of the orbitals (22 atoms, 4 k-points, spin-polarised, light settings): 2.2 min on 4 vCPUs (Intel Xeon).", "Together these used 2.6 vCPU-hours."]}}